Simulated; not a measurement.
{"material": "amorphous Ta₆₂Hf₃₈ oxide", "family": "optical oxide films and glasses", "design": {"base": "Ta", "second": "Hf", "second_percent": 38, "third": null, "third_percent": 0, "fourth": null, "fourth_percent": 0}, "nominal_atomic_percent": {"Hf": 11.48, "O": 69.79, "Ta": 18.73}, "method": "One cell of this glass, which learned potentials quenched from the melt and DFT then relaxed. One cell's values scatter about the glass's. Springs kept the hot anions from pairing. So fast a quench leaves more disorder than a real glass has, and the composition may really crystallise or unmix. VASP then calculated the cells in r²SCAN+rVV10 at one k-point, without spin. A cell counts as relaxed if no force is over 0.15 eV/Å. A learned potential proposes how the ions follow a strain or a field, and directions in which it slides are pinned. That can leave one cell's modulus a fifth too high. The moduli are Voigt's averages, an upper bound. Neighbours are counted within 1.32 times the cation's usual distance to its three nearest anions, and their means are over the cations. The mean bond length averages each kind of bond's median. The formation energy is from the elements' crystals and molecules, whose runs had their own cutoff and k-meshes, with no correction. The electrons' responses are plain r²SCAN's. The spectrum is of independent electrons on a finer mesh, with the empty bands raised by HSE06's shift. Tauc's line is fitted where α is 30,000 to 200,000 per cm, and no gap is given where it ends well below the cells' lowest transitions. The index is at 633 nm, from ε∞ in a finite field, with that spectrum's dispersion.", "check_against_measurements": {"summary": "Against measurements on dense films and bulk glasses of oxides and oxynitrides, this method's mean error, and its root-mean-square error in a change, were: density 1% low and 5% (45 cases); Young's modulus 18% low and 21% (29 cases); index 1% high and 3% (34 cases); dielectric constant κ 3% low and 37% (76 cases); Tauc gap 13% low and 23% (31 cases, and 1 with no value). Over amorphous materials of all sorts, they were 1% high and 2% for 50 bond lengths, and 1% high and 13% for 53 coordination numbers. No formation energy or thermal conductivity was compared.", "properties": {"density": {"bar": "met", "least_change_taken_as_resolved": "12%"}, "Young's modulus": {"bar": "missed, with an error in a change of 21% (23% among films), against a bar of 11% and 64% for predicting no change", "least_change_taken_as_resolved": "26%"}, "refractive index": {"bar": "missed, with an error in a change of 4.1% among films, against a bar of 3.5% and 19% for predicting no change", "least_change_taken_as_resolved": "7%"}, "dielectric constant κ": {"bar": "missed, with an error in a change of 37% (45% among films), against a bar of 15% and 90% for predicting no change", "least_change_taken_as_resolved": "57%"}, "Tauc gap": {"bar": "missed, with an error in a change of 23%, against a bar of 9% and 39% for predicting no change", "least_change_taken_as_resolved": "26%"}, "mean bond length": {"bar": "missed, with an error in a change of 2.7% among films, against a bar of 2% and 22% for predicting no change", "least_change_taken_as_resolved": "4%"}, "mean coordination number": {"bar": "missed, with an error in a change of 13% (15% among films), against a bar of 10% and 69% for predicting no change", "least_change_taken_as_resolved": "17%"}}}, "atoms_in_the_cell": {"Hf": 11, "O": 67, "Ta": 18}, "density_g_per_cm3": 8.504, "youngs_modulus_gpa": 113.189, "mean_coordination": 6.103, "mean_bond_length_angstrom": 2.023, "formation_energy_ev_per_atom": -3.276, "static_dielectric_constant": 21.484, "refractive_index": 2.152, "tauc_gap_ev": 4.692, "bulk_modulus_gpa": 88.419, "shear_modulus_gpa": 43.986, "electronic_dielectric_constant": 4.452, "hse06_gap_between_levels_at_gamma_ev": 4.571, "failures": [], "structure_from_the_learned_potential": {"cubic_cell_side_angstrom": 10.792, "positions_angstrom": {"Hf": [[8.052, 4.561, 3.09], [2.763, 2.516, 4.842], [7.655, 8.532, 8.494], [0.075, 4.89, 5.589], [9.526, 0.857, 10.684], [4.82, 6.567, 8.571], [8.119, 10.047, 3.084], [9.928, 1.586, 4.033], [10.653, 9.797, 8.471], [10.681, 2.123, 7.425], [7.001, 5.431, 10.737]], "O": [[6.599, 4.713, 6.032], [7.434, 6.978, 7.23], [7.972, 7.33, 10.308], [7.337, 2.919, 7.777], [6.033, 10.366, 2.991], [1.458, 8.653, 7.802], [6.188, 3.674, 0.236], [6.528, 1.241, 5.413], [7.396, 8.603, 4.553], [0.935, 9.872, 2.393], [4.024, 9.348, 7.224], [9.139, 5.796, 6.122], [9.4, 8.58, 7.177], [1.527, 2.65, 8.413], [4.214, 0.638, 10.514], [0.542, 4.676, 1.379], [3.38, 4.608, 4.106], [6.575, 5.866, 1.988], [10.234, 2.717, 10.146], [4.956, 8.199, 2.009], [8.668, 4.716, 1.159], [9.71, 3.879, 7.27], [5.189, 6.523, 10.663], [3.638, 8.965, 10.716], [2.036, 2.991, 2.814], [6.445, 3.501, 3.531], [0.469, 0.089, 10.0], [3.061, 0.77, 5.816], [10.233, 7.82, 4.575], [5.221, 6.553, 4.337], [8.627, 4.963, 9.425], [7.795, 8.278, 1.968], [2.921, 0.202, 8.533], [7.971, 6.3, 4.02], [2.034, 1.983, 0.502], [7.32, 10.094, 7.302], [9.318, 0.888, 8.325], [6.28, 5.249, 8.735], [4.268, 1.8, 3.73], [9.629, 10.414, 4.21], [0.556, 5.342, 9.565], [5.765, 0.836, 8.512], [1.004, 6.032, 6.998], [8.924, 9.642, 9.737], [4.062, 6.033, 6.826], [10.491, 1.462, 1.827], [2.936, 6.757, 9.473], [10.732, 7.923, 9.722], [9.156, 10.161, 1.31], [0.954, 5.719, 3.946], [2.33, 7.406, 2.313], [7.664, 1.517, 10.384], [1.928, 8.972, 4.87], [5.633, 8.352, 8.701], [4.244, 2.897, 9.46], [8.062, 1.348, 3.076], [10.434, 7.653, 1.78], [1.172, 1.142, 4.007], [3.223, 10.78, 2.021], [9.586, 3.741, 4.065], [4.086, 3.331, 6.148], [0.901, 3.059, 5.739], [9.114, 1.603, 5.936], [6.032, 9.908, 10.601], [3.249, 5.39, 1.219], [0.706, 0.173, 6.976], [5.66, 1.385, 1.473]], "Ta": [[6.068, 1.644, 3.564], [3.699, 7.278, 0.813], [4.766, 4.943, 5.507], [6.437, 7.31, 3.184], [2.039, 4.874, 2.578], [9.226, 8.365, 0.561], [5.861, 1.968, 10.408], [2.399, 9.998, 6.456], [8.725, 7.621, 5.628], [1.561, 1.016, 2.124], [7.546, 1.153, 7.03], [4.896, 10.242, 1.319], [4.673, 10.14, 8.956], [1.209, 6.886, 8.647], [2.73, 1.848, 9.568], [7.898, 4.76, 7.494], [0.95, 8.303, 3.3], [10.165, 4.437, 10.676]]}}, "structure_relaxed_by_dft": {"cubic_cell_side_angstrom": 10.71, "positions_angstrom": {"Hf": [[7.887, 4.55, 3.101], [2.707, 2.484, 4.805], [7.601, 8.481, 8.5], [0.038, 4.858, 5.509], [9.467, 0.855, 10.605], [4.81, 6.48, 8.451], [8.074, 10.041, 3.092], [9.895, 1.661, 4.085], [10.593, 9.728, 8.407], [10.574, 2.123, 7.452], [6.943, 5.374, 10.681]], "O": [[6.618, 4.643, 5.945], [7.328, 6.92, 7.214], [7.929, 7.273, 10.269], [7.289, 2.891, 7.781], [5.98, 10.278, 2.98], [1.47, 8.581, 7.732], [6.071, 3.661, 0.302], [6.43, 1.231, 5.375], [7.299, 8.6, 4.541], [0.91, 9.741, 2.381], [4.016, 9.23, 7.139], [9.076, 5.791, 6.112], [9.34, 8.477, 7.204], [1.593, 2.684, 8.263], [4.2, 0.636, 10.411], [0.54, 4.617, 1.368], [3.355, 4.537, 4.039], [6.533, 5.86, 1.989], [10.209, 2.671, 9.902], [4.9, 8.131, 1.947], [8.581, 4.584, 1.186], [9.652, 3.883, 7.228], [5.181, 6.48, 10.556], [3.661, 8.902, 10.526], [1.927, 2.97, 2.82], [6.227, 3.543, 3.575], [0.537, 0.144, 9.913], [3.095, 0.748, 5.749], [10.123, 7.81, 4.572], [5.14, 6.528, 4.294], [8.577, 4.932, 9.377], [7.753, 8.25, 1.992], [2.912, 0.195, 8.425], [7.879, 6.299, 4.03], [2.065, 2.015, 0.513], [7.267, 9.966, 7.212], [9.22, 0.832, 8.279], [6.243, 5.16, 8.684], [4.149, 1.732, 3.632], [9.549, 10.409, 4.251], [0.529, 5.316, 9.521], [5.769, 0.827, 8.436], [1.013, 5.958, 6.931], [8.884, 9.597, 9.709], [4.072, 5.945, 6.716], [10.405, 1.492, 1.794], [2.935, 6.677, 9.377], [10.684, 7.888, 9.694], [9.126, 10.102, 1.341], [0.965, 5.778, 3.902], [2.322, 7.27, 2.236], [7.649, 1.601, 10.351], [1.941, 8.855, 4.822], [5.594, 8.27, 8.638], [4.234, 2.879, 9.346], [7.99, 1.432, 3.104], [10.347, 7.501, 1.81], [1.184, 1.066, 3.986], [3.188, 10.635, 1.937], [9.469, 3.796, 4.061], [4.072, 3.27, 6.095], [0.794, 2.977, 5.633], [9.023, 1.646, 5.939], [6.061, 9.856, 10.488], [3.26, 5.289, 1.135], [0.703, 0.19, 6.912], [5.625, 1.37, 1.467]], "Ta": [[5.963, 1.647, 3.531], [3.648, 7.188, 0.729], [4.779, 4.846, 5.393], [6.354, 7.339, 3.174], [2.044, 4.864, 2.526], [9.19, 8.302, 0.594], [5.819, 1.968, 10.309], [2.391, 9.917, 6.388], [8.603, 7.597, 5.617], [1.539, 0.988, 2.098], [7.44, 1.128, 7.001], [4.881, 10.148, 1.282], [4.633, 10.019, 8.87], [1.201, 6.821, 8.569], [2.707, 1.837, 9.477], [7.849, 4.732, 7.445], [0.939, 8.154, 3.3], [10.072, 4.351, 10.599]]}}, "run_times": ["melt and quench on the learned potential PET-MAD-S 1.6 (with VASP's single points, to correct its pressure), 6 runs (96 atoms): 3,017 to 8,851 s each on 4 vCPUs (AMD EPYC, Intel Xeon).", "r²SCAN+rVV10 relaxation in VASP, 6 runs (96 atoms): 338 to 1,571 s each on 16 vCPUs (AMD EPYC, Intel Xeon).", "r²SCAN response to a field in VASP, 4 runs (96 atoms): 864 to 2,220 s each on 16 vCPUs (AMD EPYC, Intel Xeon).", "r²SCAN+rVV10 force constants in VASP, 4 runs (96 atoms): 497 to 602 s each on 16 vCPUs (AMD EPYC, Intel Xeon).", "r²SCAN+rVV10 elastic constants in VASP, 6 runs (96 atoms): 756 to 1,607 s each on 16 vCPUs (AMD EPYC, Intel Xeon).", "HSE06 levels in VASP, 4 runs (96 atoms): 157 to 343 s each on 16 vCPUs (AMD EPYC, Intel Xeon).", "r²SCAN optical spectrum in VASP, 4 runs (96 atoms): 509 to 710 s each on 16 vCPUs (AMD EPYC, Intel Xeon).", "r²SCAN response to a field in VASP (again, by damped steps, as the Born charges had missed their sum rule) (96 atoms): 2,935 s on 16 vCPUs (AMD EPYC)."]}